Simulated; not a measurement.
{"formula": "Sc4Pd5Au", "space_group": "C2/m", "property": "Mössbauer parameters", "of": {"nucleus": "197Au"}, "method": {"name": "r²SCAN", "program": "dft", "known_error": "Those of linear gold(I) were 11 to 38% too small, and those of square-planar gold(III) up to 1.9 mm/s off, most of all where the measured one is near zero."}, "notes": ["Spin–orbit coupling is left out, which can move the gradients at and beside Au. In our tests it moved some heavy elements' by next to nothing, and Bi's in Bi₂Se₃ by over half.", "Where the asymmetry is near 1, the signs and Vzz's axis say little.", "The line was fitted to shifts from −1.47 to +2.45 mm/s, so one outside that range may be further off."], "values": {"sites": {"Au": {"isomer_shift_mm_per_s": null, "quadrupole_splitting_mm_per_s": 2.79, "Vzz_1e21_V_per_m2": 23.0, "asymmetry": 0.96, "Vzz_axis": "at 12° to its shortest bond (to Sc)"}}}, "structure": {"cell": {"a": 14.814, "b": 4.491, "c": 5.597, "beta": 111.17}, "sites": [["Sc", "4i", 0.1985, 0, 0.7875], ["Sc", "4i", 0.4104, 0, 0.6771], ["Pd", "2a", 0, 0, 0], ["Pd", "4i", 0.2105, 0, 0.3051], ["Pd", "4i", 0.389, 0, 0.1441], ["Au", "2c", 0, 0, 0.5]], "relaxed_in": "r²SCAN", "starting_structure": "a calculated one from the Alexandria database"}, "ground_state": {"method": "r²SCAN", "program": "dft", "energy_above_hull_meV_per_atom": 46, "magnetic_order": "none"}, "notes_on_the_results": {"notes": ["The parameters are for atoms at rest. Velocities are for the γ ray of 77.3 keV. The splitting has the sign of eQVzz, for the ground level's tabulated quadrupole moment Q of +547 mb (Stone, IAEA, INDC(NDS)-0833, 2021).", "At Au the isomer shift comes out as +5.06 mm/s.", "By Löwdin's projections in the DFT code, Au's d orbitals hold 9.62 electrons, and dxy + dx²−y² − (dxz + dyz)/2 − dz² is +0.02, with z along the axis of Vzz. These counts move charge from anions to cations, so they compare only between sites with like neighbours, and to about 0.03 electron. A positive imbalance makes Vzz more positive, but uneven p orbitals, which aren't counted, often outweigh it.", "The isomer shift is against a source in Pt, from the density at the nucleus by a straight line that is fitted to the measured shifts of 12 sites. It misses those by nearly a fifth of their range, so the shift isn't given as a value."]}, "run_times": {"this_property": ["r²SCAN single point with electric field gradients (10 atoms, 2,700 k-points): 2.2 min on 16 vCPUs (Intel Xeon).", "r²SCAN single point with electric field gradients on a coarser k-mesh as a check (10 atoms, 1,125 k-points): 2.6 min on 4 vCPUs (Intel Xeon).", "r²SCAN single point (10 atoms, 540 k-points): 20 s on 16 vCPUs (AMD EPYC).", "Together these used 51 vCPU-minutes."]}}